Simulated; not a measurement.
{"formula": "Hf3Pt12Ga", "space_group": "P4/mmm", "property": "electric field gradients and quadrupole couplings", "method": {"name": "r²SCAN", "program": "dft", "known_error": "These runs use's own PAW data, which differ from the ground state's."}, "notes": ["The gradients are for atoms at rest. Vzz is the tensor's principal value of largest size. A coupling is the size of eQVzz/h, for the isotope's tabulated quadrupole moment Q (Stone, IAEA, INDC(NDS)-0833, 2021). A site's number counts its element's sites in the structure's order.", "Spin–orbit coupling is left out, which can move the gradients at and beside Hf and Pt. In our tests it moved some heavy elements' by next to nothing, and Bi's in Bi₂Se₃ by over half."], "caution": "Some of these results are doubtful; see the notes after them.", "values": {"sites": {"Hf1": {"Vzz_1e21_V_per_m2": -0.82, "asymmetry": 0.0, "isotope": "177Hf", "quadrupole_coupling_size_MHz": 67.0, "highest_NQR_line_MHz": 14.4}, "Hf2": {"Vzz_1e21_V_per_m2": 0.23, "asymmetry": 0.0, "isotope": "177Hf", "quadrupole_coupling_size_MHz": 18.4, "highest_NQR_line_MHz": 3.95}, "Pt1": {"Vzz_1e21_V_per_m2": -10.7, "asymmetry": 0.0, "Vzz_axis": "along c"}, "Pt2": {"Vzz_1e21_V_per_m2": -14.4, "asymmetry": 0.0, "Vzz_axis": "along c"}, "Pt3": {"Vzz_1e21_V_per_m2": -8.45, "asymmetry": 0.0, "Vzz_axis": "along c"}, "Pt4": {"Vzz_1e21_V_per_m2": -8.63, "asymmetry": 0.06, "Vzz_axis": "at right angles to c"}, "Pt5": {"Vzz_1e21_V_per_m2": -12.1, "asymmetry": 0.1, "Vzz_axis": "at right angles to c"}, "Ga": {"Vzz_1e21_V_per_m2": null}}}, "structure": {"cell": {"a": 3.989, "c": 15.892}, "sites": [["Hf", "1a", 0, 0, 0], ["Hf", "2g", 0, 0, 0.255], ["Pt", "1c", 0.5, 0.5, 0], ["Pt", "1d", 0.5, 0.5, 0.5], ["Pt", "2h", 0.5, 0.5, 0.2521], ["Pt", "4i", 0, 0.5, 0.1262], ["Pt", "4i", 0, 0.5, 0.3775], ["Ga", "1b", 0, 0, 0.5]], "relaxed_in": "r²SCAN", "starting_structure": "a calculated one from the Alexandria database"}, "ground_state": {"method": "r²SCAN", "program": "dft", "energy_above_hull_meV_per_atom": 0, "magnetic_order": "none"}, "notes_on_the_results": {"notes": ["In 10²¹ V/m², Vzz comes out as +0.23 (asymmetry 0.00) at Ga. That isn't given as a value, since it changes much with the k-points.", "By Löwdin's projections in the DFT code, Pt1's d orbitals hold 8.97 electrons, and dxy + dx²−y² − (dxz + dyz)/2 − dz² is −0.01, with z along the axis of Vzz; Pt2's d orbitals hold 9.00 electrons, and dxy + dx²−y² − (dxz + dyz)/2 − dz² is +0.04, with z along the axis of Vzz; Pt5's d orbitals hold 8.98 electrons, and dxy + dx²−y² − (dxz + dyz)/2 − dz² is +0.01, with z along the axis of Vzz. These counts move charge from anions to cations, so they compare only between sites with like neighbours, and to about 0.03 electron. A positive imbalance makes Vzz more positive, but uneven p orbitals, which aren't counted, often outweigh it.", "The gradient at Pt1, Pt2, Pt3, Pt4 and Pt5 is what is left of large parts that cancel.", "At Hf1 and Hf2, a coarser mesh of k-points may change the gradient by up to a quarter, or by 0.04 × 10²¹ V/m² where it is small.", "We haven't compared a gradient at Pt1, Pt2, Pt3, Pt4 and Pt5 with measurement, so the known error doesn't cover it."]}, "run_times": {"this_property": ["r²SCAN single point with electric field gradients (16 atoms, 726 k-points): 4.4 min on 4 vCPUs (Intel Xeon).", "r²SCAN single point with electric field gradients on a coarser k-mesh as a check (16 atoms, 392 k-points): 1.9 min on 4 vCPUs (Intel Xeon).", "r²SCAN single point (16 atoms, 864 k-points): 37 s on 16 vCPUs (AMD EPYC).", "Together these used 35 vCPU-minutes."]}}